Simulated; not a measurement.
{"series": "Single H atoms in oxygen vacancies in amorphous In–Ga oxide (In:Ga = 2:1)", "what_changes": "the site, named by the metals about the O that was taken out", "about": "These values are gathered from the members' own records, and the series may have further members that aren't given here. A pair of members is compared in the methods that have both. The methods disagree on it if two put it in opposite orders, each by more than any stated margin, and it's otherwise too close to tell if one is within that margin. Signs are counted likewise. A percentage is null where the mean size is within the margin. Agreement between methods doesn't show that they're right.", "quantities": [{"quantity": "the level (+1/−1) from the conduction edge, in eV", "methods_and_checks": ["Plane-wave PAW DFT, in periodic amorphous cells of about 72 metal atoms that a learned potential quenched and r²SCAN relaxed. r²SCAN found the structures, and the hybrids are single points there. DD-PBE0 has 1/ε∞ of exact exchange, and HISS is a double range-separated hybrid. \"HSE06, relaxed\" is no single point, but has each structure converged again in HSE06. At each charge DFT relaxed starting structures about the site, and for a full shell that stayed there a learned potential proposed more. The lowest form at the site was taken, which needn't be the lowest in the cell. Where hops were searched, it then settled, step by step, into any lower minimum that it reaches with its electrons kept, either over less than 0.2 eV or, if that minimum is no hop away, by a way no higher than its lowest hop. Values are for the settled form unless they say otherwise. Only forms with the H on metal were searched, and a hydroxyl beside trapped electrons may lie lower. Further electrons count as the defect's if a metal within 4.2 Å of the H has a good share of them, so their trap may be a new bond beside it. Some starts at −1 moved metals or an O by 1 to 3 Å to make room for one, and how fast such a form arises is unknown. The learned potential followed up only the first round of those starts, and only where that gave a new or lower form. A formation energy has the Fermi level at the conduction edge, counts O from ½O₂ and H from ½H₂ at rest, and has Kumagai and Oba's correction for a charge's images. A level (q/q′) is the Fermi level at which those charges tie. Levels are counted from the same method's conduction edge in the perfect cell, with its atoms at rest, so a negative one is in the gap and a positive one in the band. A site that has no such form, as one that traps nothing, has no value. From each method's conduction edge, 29 levels lay on average 0.57 eV higher in r²SCAN than in the RPA with G₀W₀'s edge, and 0.40 higher in HSE06 (19 and 14% of G₀W₀'s gap). DD-PBE0's and HISS's differed from the RPA's by 2 and 5% of it (root mean squares), though their gaps are 17% wider. In a larger sample r²SCAN's offset from the RPA was about 60% greater in Ga₂O₃ than in In-rich films, and HSE06's 35% (from seven and eight levels), so both probably understate a fall in levels with Ga. Shallow forms may ionise in a larger cell, and are commonest in films with little Ga. We found no measured thermodynamic level or formation energy of this defect in an amorphous film, so those and their trends with composition are unchecked. In crystalline ZnO, r²SCAN makes H on an O site a shallow donor, as is observed. Five of hydrogen's harmonic wavenumbers in crystalline ZnO and In₂O₃ were 5.3% from measured ones in r²SCAN (root mean square, with the stretches' anharmonicity taken out), which just misses our bar of 5%. This defect's two were 8% low and 5% high. HSE06's gap of amorphous InGaZnO₄ is 21% under measured ones, and DD-PBE0's and HISS's are 8 to 9% over."], "members": [{"member": "cell 1, site 125 (InGa2)", "note": "Its trapped form is shallow in r²SCAN.", "r²SCAN": 1.17, "HSE06": 0.92, "DD-PBE0": 0.59, "HISS": 0.55, "HSE06, relaxed": 0.85}, {"member": "cell 1, site 134 (In3Ga)", "r²SCAN": 0.82, "HSE06": 0.64, "DD-PBE0": 0.3, "HISS": 0.28, "HSE06, relaxed": 0.59}, {"member": "cell 1, site 159 (In2Ga)", "r²SCAN": 1.23, "HSE06": 1.11, "DD-PBE0": 0.78, "HISS": 0.85, "HSE06, relaxed": 1.04}, {"member": "cell 2, site 101 (In2Ga)", "r²SCAN": 1.3, "HSE06": 1.13, "DD-PBE0": 0.8, "HISS": 0.82, "HSE06, relaxed": 1.12}, {"member": "cell 2, site 110 (In2Ga)", "note": "Its trapped form is shallow in r²SCAN.", "r²SCAN": 1.14, "HSE06": 0.99, "DD-PBE0": 0.66, "HISS": 0.69, "HSE06, relaxed": 0.93}, {"member": "cell 2, site 149 (In4)", "r²SCAN": 1.26, "HSE06": 1.03, "DD-PBE0": 0.7, "HISS": 0.67, "HSE06, relaxed": 0.97}, {"member": "cell 3, site 124 (In2Ga)", "note": "Its trapped form is shallow in r²SCAN.", "r²SCAN": 1.09, "HSE06": 0.96, "DD-PBE0": 0.64, "HISS": 0.72, "HSE06, relaxed": 0.91}, {"member": "cell 3, site 146 (In4)", "note": "Its trapped form is shallow in r²SCAN.", "r²SCAN": 1.79, "HSE06": 1.6, "DD-PBE0": 1.28, "HISS": 1.35, "HSE06, relaxed": 1.56}, {"member": "cell 3, site 81 (In2Ga2)", "r²SCAN": 0.82, "HSE06": 0.56, "DD-PBE0": 0.22, "HISS": 0.04, "HSE06, relaxed": 0.51}, {"member": "cell 4, site 80 (In2Ga)", "note": "Its trapped form is shallow in r²SCAN.", "r²SCAN": 1.11, "HSE06": 0.85, "DD-PBE0": 0.51, "HISS": 0.48}, {"member": "cell 4, site 85 (In2Ga2)", "r²SCAN": 1.18, "HSE06": 1.04, "DD-PBE0": 0.7, "HISS": 0.72, "HSE06, relaxed": 0.99}, {"member": "cell 4, site 86 (In2Ga2)", "note": "Its trapped form is shallow in r²SCAN.", "r²SCAN": 1.43, "HSE06": 1.22, "DD-PBE0": 0.89, "HISS": 0.93}, {"member": "cell 5, site 131 (In3Ga)", "r²SCAN": 1.05, "HSE06": 0.9, "DD-PBE0": 0.57, "HISS": 0.64, "HSE06, relaxed": 0.88}, {"member": "cell 5, site 160 (InGa2)", "note": "Its trapped form is shallow in r²SCAN.", "r²SCAN": 1.04, "HSE06": 0.84, "DD-PBE0": 0.5, "HISS": 0.5, "HSE06, relaxed": 0.79}, {"member": "cell 5, site 170 (InGa2)", "r²SCAN": 1.17, "HSE06": 0.99, "DD-PBE0": 0.65, "HISS": 0.6, "HSE06, relaxed": 0.96}, {"member": "cell 6, site 120 (In2Ga)", "note": "Its trapped form is shallow in r²SCAN.", "r²SCAN": 0.8, "HSE06": 0.57, "DD-PBE0": 0.25, "HISS": 0.26, "HSE06, relaxed": 0.54}, {"member": "cell 6, site 137 (In2Ga)", "note": "Its trapped form is shallow in r²SCAN.", "r²SCAN": 1.27, "HSE06": 1.11, "DD-PBE0": 0.79, "HISS": 0.91, "HSE06, relaxed": 1.06}, {"member": "cell 6, site 78 (In4)", "note": "Its trapped form is shallow in r²SCAN.", "r²SCAN": 1.3, "HSE06": 1.17, "DD-PBE0": 0.84, "HISS": 0.95, "HSE06, relaxed": 1.12}, {"member": "cell 7, site 137 (In4)", "note": "Its trapped form is shallow in r²SCAN.", "r²SCAN": 1.18, "HSE06": 0.97, "DD-PBE0": 0.63, "HISS": 0.61, "HSE06, relaxed": 0.92}, {"member": "cell 7, site 147 (In2Ga)", "note": "Its trapped form is shallow in r²SCAN.", "r²SCAN": 0.86, "HSE06": 0.73, "DD-PBE0": 0.4, "HISS": 0.46, "HSE06, relaxed": 0.71}, {"member": "cell 7, site 164 (InGa2)", "r²SCAN": 1.44, "HSE06": 1.29, "DD-PBE0": 0.96, "HISS": 1.03, "HSE06, relaxed": 1.23}, {"member": "cell 8, site 142 (In2Ga)", "note": "Its trapped form is shallow in r²SCAN.", "r²SCAN": 1.2, "HSE06": 1.06, "DD-PBE0": 0.74, "HISS": 0.8, "HSE06, relaxed": 1.02}, {"member": "cell 8, site 146 (In4)", "note": "Its trapped form is shallow in r²SCAN.", "r²SCAN": 2.05, "HSE06": 2.0, "DD-PBE0": 1.68, "HISS": 1.82, "HSE06, relaxed": 1.98}, {"member": "cell 8, site 99 (In2Ga2)", "r²SCAN": 1.11, "HSE06": 1.0, "DD-PBE0": 0.68, "HISS": 0.78, "HSE06, relaxed": 0.97}]}, {"quantity": "the level (+1/−1) from the conduction edge once each charge has made the most downhill of its lowest few hops, if any, in eV"}, {"quantity": "the formation energy at charge +1, in eV"}, {"quantity": "the formation energy at charge −1, in eV"}, {"quantity": "the barrier of the lowest hop found at charge +1 (H moves among the metals), in eV"}, {"quantity": "the barrier of the lowest hop found at charge +1 (from H on metal to a hydroxyl), in eV"}, {"quantity": "the energy of filling the same site's vacancy from H₂, from charge 0 to +1, for each H and with electrons at the conduction edge, in eV"}, {"quantity": "the energy of filling the same site's vacancy from H₂, from charge +2 to +1, for each H and with electrons at the conduction edge, in eV"}]}